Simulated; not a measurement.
{"formula": "BaCdAsF", "space_group": "P4/nmm", "property": "electronic permittivity and Born charges", "method": {"name": "HSE06 perturbation theory, with the ions held, on the structure from r²SCAN", "program": "dft", "known_error": "In our tests of HSE06 on 19 crystals without moments, the electronic permittivity was typically 2% from the measured one, and at worst 35% too low."}, "notes": ["The indices and the reflectance, at normal incidence, hold well below the gap and above the vibrations, and the polarisability is by Clausius and Mossotti's relation. A single permittivity is a mean over directions, and the single index and the reflectance follow from the mean electronic permittivity. The principal indices are listed lowest first, and the birefringence is their spread.", "Tensors have x along a and y in the plane of a and b, and a Born tensor is that of the atom at its site's listed position, with a row for each direction of the field.", "The structure's stability wasn't tested in HSE06.", "The remaining notes are on the crystal's structure and ground state.", "The gap in r²SCAN is typically 20 to 30% too narrow, by our tests."], "caution": "Some of these results are doubtful; see the notes after them.", "values": {"electronic_permittivity": 6.9, "refractive_index": 2.63, "principal_refractive_indices": [2.186, 2.822, 2.822], "birefringence": 0.636, "reflectance_below_the_gap": 0.201, "electronic_polarisability_Å3_per_formula_unit": 14.9, "electronic_permittivity_tensor": [[7.96, 0, 0], [0, 7.96, 0], [0, 0, 4.78]], "born_charges_e": [{"site": "Ba", "mean": 3.1, "tensor": [[2.83, 0, 0], [0, 2.83, 0], [0, 0, 3.65]]}, {"site": "Cd", "mean": 1.67, "tensor": [[2.21, 0, 0], [0, 2.21, 0], [0, 0, 0.59]]}, {"site": "As", "mean": -2.86, "tensor": [[-3.49, 0, 0], [0, -3.49, 0], [0, 0, -1.59]]}, {"site": "F", "mean": -1.92, "tensor": [[-1.55, 0, 0], [0, -1.55, 0], [0, 0, -2.65]]}]}, "structure": {"origin_choice": 2, "cell": {"a": 4.426, "c": 9.58}, "sites": [["Ba", "2c", 0.25, 0.25, 0.3467], ["Cd", "2a", 0.75, 0.25, 0], ["As", "2c", 0.25, 0.25, 0.8237], ["F", "2b", 0.75, 0.25, 0.5]], "relaxed_in": "r²SCAN", "starting_structure": "a calculated one from the Materials Project"}, "ground_state": {"method": "r²SCAN", "program": "dft", "energy_above_hull_meV_per_atom": 0, "magnetic_order": "none"}, "notes_on_the_results": {"notes": ["Where the gap without exact exchange is narrow or closed, as it is here, HSE06's electronic permittivity can be far off."]}, "run_times": {"this_property": ["HSE06 single point (8 atoms, 75 k-points): 15 s on 16 vCPUs (AMD EPYC).", "HSE06 DFPT permittivity and Born charges with their ground state (8 atoms, 75 k-points, 864-point k-mesh for the field's response in a reduced basis, 1,176-point k-mesh for the sum of the electric susceptibility, 18-point k-mesh for the exact exchange in that response): 12 min on 32 vCPUs (AMD EPYC).", "Together these used 6.4 vCPU-hours."]}}